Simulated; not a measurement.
{"formula": "Sc3Ru2PdSn3", "space_group": "P-62m", "property": "electric field gradients and quadrupole couplings", "method": {"name": "r²SCAN", "program": "our DFT code", "known_error": "In our tests on 74 crystals, 83 quadrupole couplings of various elements lay typically 10% from the measured ones, and within 25% four times in five, though small ones can be far off."}, "notes": ["The gradients are for atoms at rest. Vzz is the tensor's principal value of largest size. A coupling is the size of eQVzz/h, for the isotope's tabulated quadrupole moment Q (Stone, IAEA, INDC(NDS)-0833, 2021).", "Spin–orbit coupling is left out, which can move the gradients at and beside Sn. In our tests it moved some heavy elements' by next to nothing, and Bi's in Bi₂Se₃ by over half.", "The gradient at Pd is what is left of large parts that cancel. In our repeats of gradients over 0.3 × 10²¹ V/m² that passed our other checks, our DFT code's and VASP's sizes differed by over a quarter at 3 of 36 sites of Pd and 12 of 55 of Pt."], "caution": "Some of these results are doubtful; see the notes after them.", "structure": {"cell": {"a": 7.574, "c": 3.41}, "sites": [["Sc", "3f", 0.3928, 0, 0], ["Ru", "2d", "1/3", "2/3", 0.5], ["Pd", "1a", 0, 0, 0], ["Sn", "3g", 0.7178, 0, 0.5]], "relaxed_in": "r²SCAN", "starting_structure": "a calculated one from the Alexandria database"}, "values": {"sites": {"Sc": {"Vzz_1e21_V_per_m2": 2.55, "asymmetry": 0.12, "Vzz_axis": "at right angles to c (towards a neighbouring Pd)", "isotope": "45Sc", "quadrupole_coupling_size_MHz": 13.6, "highest_NQR_line_MHz": 2.9}, "Ru": {"Vzz_1e21_V_per_m2": 10.7, "asymmetry": 0.0, "isotope": "101Ru", "quadrupole_coupling_size_MHz": 119, "highest_NQR_line_MHz": 35.7}, "Pd": {"Vzz_1e21_V_per_m2": 7.29, "asymmetry": 0.0, "isotope": "105Pd", "quadrupole_coupling_size_MHz": 116, "highest_NQR_line_MHz": 34.9}, "Sn": {"Vzz_1e21_V_per_m2": 16.5, "asymmetry": 0.76}}}, "ground_state": {"method": "r²SCAN", "program": "our DFT code", "energy_above_hull_meV_per_atom": 75, "magnetic_order": "none"}, "notes_on_the_results": {"notes": ["Among the atoms of Sc, Vzz lies along 3 different directions.", "At Ru, Pd and Sn, a coarser mesh of k-points may change the gradient by up to a quarter, or by 0.04 × 10²¹ V/m² where it is small."]}, "run_times": {"this_property": ["Our DFT code, r²SCAN single point with electric field gradients (9 atoms, 2,904 k-points): 20 s on 16 vCPUs (AMD EPYC).", "Our DFT code, r²SCAN single point with electric field gradients (9 atoms, 1,539 k-points): 43 s on 4 vCPUs (AMD EPYC).", "Together these used 8.2 vCPU-minutes."]}}